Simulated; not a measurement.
{"formula": "Cu2ZnSiSe2S2", "space_group": "Fmm2", "property": "electronic permittivity and Born charges", "method": {"name": "HSE06 perturbation theory, with the ions held, on the structure from r²SCAN", "program": "dft", "known_error": "In our tests of HSE06 on 19 crystals without moments, the electronic permittivity was typically 2% from the measured one, and at worst 35% too low."}, "notes": ["Those differ slightly, which adds to the error of any difference between the runs, and can by itself fail a check.", "The indices and the reflectance, at normal incidence, hold well below the gap and above the vibrations, and the polarisability is by Clausius and Mossotti's relation. A single permittivity is a mean over directions, and the single index and the reflectance follow from the mean electronic permittivity. The principal indices are listed lowest first, and the birefringence is their spread.", "Tensors have x along a and y in the plane of a and b, and a Born tensor is that of the atom at its site's listed position, with a row for each direction of the field.", "The structure's stability wasn't tested in HSE06.", "The remaining notes are on the crystal's structure and ground state.", "r²SCAN puts Cu's and Ag's filled d levels too high, so such a compound's gap is typically 0.6 to 1.1 eV too narrow, and can close."], "caution": "Some of these results are doubtful; see the notes after them.", "values": {"electronic_permittivity": 6.6, "refractive_index": 2.57, "principal_refractive_indices": [2.514, 2.588, 2.604], "birefringence": 0.091, "reflectance_below_the_gap": 0.193, "electronic_polarisability_Å3_per_formula_unit": 24.2, "electronic_permittivity_tensor": [[6.32, 0, 0], [0, 6.7, 0], [0, 0, 6.78]], "born_charges_e": [{"site": "Cu", "mean": 0.77, "tensor": [[0.82, 0.1, 0], [-0.03, 0.63, 0], [0, 0, 0.87]]}, {"site": "Zn", "mean": 2.18, "tensor": [[2.45, 0, 0], [0, 2.47, 0], [0, 0, 1.63]]}, {"site": "Si", "mean": 2.8, "tensor": [[2.8, 0, 0], [0, 2.82, 0], [0, 0, 2.79]]}, {"site": "Se", "mean": -1.51, "tensor": [[-0.95, 0, 0], [0, -2.15, -0.2], [0, -0.23, -1.44]]}, {"site": "S", "mean": -1.75, "tensor": [[-2.5, 0, 0.25], [0, -1.13, 0], [0.29, 0, -1.63]]}]}, "structure": {"cell": {"a": 7.535, "b": 7.652, "c": 10.792}, "sites": [["Cu", "8b", 0.25, 0.25, 0], ["Zn", "4a", 0, 0, 0.2303], ["Si", "4a", 0, 0, 0.7315], ["Se", "8c", 0, 0.2376, 0.8604], ["S", "8d", 0.232, 0, 0.6124]], "relaxed_in": "r²SCAN", "starting_structure": "a calculated one from the Open Quantum Materials Database"}, "ground_state": {"method": "r²SCAN", "program": "dft", "energy_above_hull_meV_per_atom": 14, "magnetic_order": "none"}, "notes_on_the_results": {"notes": ["The field's k-mesh was a little too coarse. So HSE06's response is corrected by two thirds of the change that r²SCAN shows from that mesh to a converged one, since HSE06's electronic permittivity changed by about that share in our tests. Uncorrected, the mean electronic permittivity is 6.43.", "Where the gap without exact exchange is narrow or closed, as it is here, HSE06's electronic permittivity can be far off."]}, "run_times": {"this_property": ["HSE06 single point (8 atoms, 4×4×4 k-mesh): 22 s on 16 vCPUs (AMD EPYC).", "HSE06 DFPT permittivity and Born charges with their ground state (8 atoms, 4×4×4 k-mesh): 9.3 min on 16 vCPUs (AMD EPYC).", "r²SCAN DFPT permittivity and Born charges with their ground state (8 atoms, 4×4×4 k-mesh): 3.1 min on 4 vCPUs (AMD EPYC).", "r²SCAN DFPT permittivity and Born charges with their ground state (8 atoms, 128 k-points, 432-point k-mesh for the density and further k-points of its own for the field's response): 59 s on 16 vCPUs (AMD EPYC).", "Together these used 3.1 vCPU-hours."]}}